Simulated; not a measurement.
{"formula": "MgZr6Zn", "space_group": "Pm-3", "property": "plasma frequency and Fermi velocity", "method": {"name": "r²SCAN", "program": "Our DFT code and BoltzTraP2 26.3.1", "known_error": "In our tests on 28 metals, its plasma frequencies missed the measured ones by 13% in the median and were mostly too high, most of all in the magnets Fe and FeSn, at 1.7 and 2.6 times the measured."}, "notes": ["BoltzTraP2 interpolated the bands from 1168 irreducible k-points. The sums over the Fermi surface are at 300 K, without spin–orbit coupling. The plasma frequency is Drude's, unscreened. All electrons are taken to have one mean free path λ, which isn't calculated. Correlations that make electrons heavier are left out."], "structure": {"cell": {"a": 5.572}, "sites": [["Mg", "1a", 0, 0, 0], ["Zr", "6f", 0.254, 0, 0.5], ["Zn", "1b", 0.5, 0.5, 0.5]], "relaxed_in": "r²SCAN", "starting_structure": "a calculated one from the Alexandria database"}, "values": {"plasma_frequency_eV": 3.26, "rms_fermi_velocity_1e5_m_per_s": 2.67, "resistivity_times_mean_free_path_1e-16_ohm_m2": 14.9}, "ground_state": {"method": "r²SCAN", "program": "our DFT code", "energy_above_hull_meV_per_atom": 90, "magnetic_order": "none"}, "repeats": [{"of": "a sum over the Fermi surface", "report": ["Fermi surface at 300 K, on the structure that our DFT code relaxed, by BoltzTraP2 on VASP's bands in r²SCAN without spin–orbit coupling.", "The plasma frequency is 3.27 eV in all directions. The root-mean-square velocity is 2.67 × 10⁵ m/s. On its own k-mesh and at 300 K, this sum has 1.24 states per eV and atom at the Fermi level.", "With one mean free path for all electrons, the resistivity times that path is 14.8 × 10⁻¹⁶ Ω m² in all directions.", "Each run chooses its own uniform k-mesh, which here has 24,334 points, so part of any difference from another run may be the mesh's."], "run_times": {"this_calculation": ["BoltzTraP2, band interpolation and Boltzmann transport, 5 runs (8 atoms, 11 bands): from 6 s (35 irreducible k-points) to 15 s (1,168 irreducible k-points) on 4 vCPUs, summing to 40 s."]}}], "notes_on_the_results": {"notes": ["On their own k-mesh, these sums have 1.24 states per eV and atom at the Fermi level."]}, "run_times": {"this_property": ["Our DFT code, r²SCAN single point with band energies, 2 runs (8 atoms, 250 k-points): 12 s (bands at 35 k-points) and 17 s (bands at 88 k-points) on 4 vCPUs (Intel Xeon).", "Our DFT code, r²SCAN single point with band energies, 7 runs (8 atoms, 250 k-points): from 6 s (bands at 320 k-points) to 30 s (bands at 498 k-points) on 16 vCPUs, summing to 1.9 min.", "BoltzTraP2, band interpolation and Boltzmann transport, 5 runs (8 atoms, 11 bands): from 5 s (35 irreducible k-points) to 25 s (1,168 irreducible k-points) on 4 vCPUs (AMD EPYC), summing to 56 s.", "Together these used 36 vCPU-minutes."]}}